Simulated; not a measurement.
{"formula": "K3Ba2CeO6", "space_group": "C2/m", "property": "band gap", "method": {"name": "HSE06, without phonons or spin–orbit coupling", "program": "dft", "known_error": "We have no test on such magnets, and in our tests on 44 magnetic insulators of 3d metals HSE06 missed the measured gap by 0.7 eV on average."}, "notes": ["The least direct gap is taken within one spin.", "HSE06's band edges were sought on its k-mesh, at points where the ground state's bands lie at or near their edges, and where its own levels pointed to a narrower gap. So a place that symmetry doesn't fix is usually taken from those bands, and is only rough.", "Coordinates of k are in the reciprocal axes of the conventional cell.", "The remaining notes are on the crystal's structure and ground state.", "r²SCAN leaves the 4f electron of trivalent Ce at the Fermi level, which can make an insulator a metal. A partly filled 4f shell has several states in r²SCAN, and a calculation can end in one that is up to 0.1 eV per atom above the lowest.", "Without a U, r²SCAN can turn an insulating oxide or halide with moments into a metal.", "r²SCAN can give a metal moments that are too large, or that the real one lacks, and can choose the wrong order."], "caution": "The crystal's structure or ground state is in some doubt; see the notes after the results.", "structure": {"cell": {"a": 6.616, "b": 11.39, "c": 6.615, "beta": 110.06}, "sites": [["K", "2a", 0, 0, 0], ["K", "4g", 0, 0.3403, 0], ["Ba", "4h", 0, 0.1665, 0.5], ["Ce", "2d", 0, 0.5, 0.5], ["O", "4i", 0.2752, 0, 0.6984], ["O", "8j", 0.2098, 0.357, 0.7039]], "relaxed_in": "r²SCAN", "starting_structure": "a calculated one from the Alexandria database"}, "values": {"band_gap_eV": 0.4, "gap_type": "indirect", "valence_top_at": "zone-boundary point k = (0, 1, 0)", "conduction_bottom_at": "zone-boundary point k = (0.5, 0.5, 0)", "least_direct_gap_eV": 0.45, "least_direct_gap_at": "near k = (0.42, 0.58, 0.08)", "sizes_of_the_largest_moments_within_atomic_spheres_μB": {"O": 0.23}}, "ground_state": {"method": "r²SCAN", "program": "dft", "energy_above_hull_meV_per_atom": 55, "band_gap_eV": 0.0, "magnetic_order": "ferromagnetic", "kind_of_order_is_decided_in_this_method": false}, "notes_on_the_results": {"notes": ["Both edges belong to the minority spin.", "The remaining notes are on the crystal's structure and ground state.", "The magnetic order is undecided, since the lowest states are too close to rank with confidence.", "The ground state's Fermi level lies about 0.1 eV below a gap of about 2.6 eV, with 1 hole between them for every 12 atoms."]}, "run_times": {"this_property": ["HSE06 single point with band energies, 2 runs (12 atoms, 4×4×4 k-mesh, spin-polarised): 7.0 min (bands at 8 k-points) and 8.1 min (bands at 6 k-points) on 16 vCPUs (Intel Xeon).", "PBEsol+U single point (12 atoms, 18 k-points, spin-polarised): 14 s on 4 vCPUs (Intel Xeon).", "HSE06 single point (12 atoms, 4×4×4 k-mesh, spin-polarised): 3.6 min on 16 vCPUs (Intel Xeon).", "Together these used 5.0 vCPU-hours."]}}